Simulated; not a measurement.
{"subject": "a clean grain boundary", "material": "Cu (fcc)", "boundary": "Σ57 (871)[-111] symmetric tilt boundary", "method": "Plane-wave PAW DFT in our DFT code, at 0 K, without vibrations or spin–orbit coupling. The cell is a periodic bicrystal of 152 atoms, with two equivalent boundaries about 13 Å apart. r²SCAN relaxed its atoms (to 0.01 eV/Å, from a shaken start in place of the program's test for saddles) and its third vector, with the other two held at r²SCAN's bulk lattice. The boundary's energy is the bicrystal's excess over the perfect crystal, on the same k-points in the plane. The work of separation is the energy to part one boundary into two faces in the same repeat, so it has no plastic work and no larger reconstruction. The faces are as the cut leaves them, and may keep part of the boundary. r²SCAN relaxed the faces on a coarser mesh, and their energy is on the bicrystal's. The values in PBEsol and RPBE are single points on r²SCAN's structures, scaled evenly to each method's own bulk volume. The bicrystal's mesh has 48 k-points, a Gaussian smearing of 0.15 eV is extrapolated to none, and the smooth cutoff's middle is 450 eV in r²SCAN, 450 eV in PBEsol and 450 eV in RPBE. The search for lower electronic states was on for these energies.", "search": "Potentials only proposed the structures. 11,742 trials, many with annealing, varied the grains' slide and the boundary's number of atoms, in one coincidence cell alone. Most ran on the learned potential NEP89, and the learned potential PET-MAD ranked the best. The first two searches, which were independent, ended on the same energy. r²SCAN relaxed 4 candidates, and this is the lowest that ended soundly, or the simplest within 0.003 J/m² plus 0.7% of it. The cut is the weakest that the potential found among 138 flat and wavy ones, with the two weakest compared in r²SCAN.", "lab_check": "This sort missed its lab check, of clean boundaries in metals. The median of three of our higher-energy boundaries stood for a polycrystal. The energies were measured hot, and ours are at 0 K. Works of separation are unchecked.", "our_tests": "These are of samples from all our crystals. Of 62 boundaries searched again, about three times as long and from other seeds, 4 fell by 3 to 5% in energy and no other by over 1%. In 30, grains 1.7 times as thick changed the energy by 1.3% on average (at most 6.5%), and the excess volume by 0.03 Å (10% of its mean). Relaxing 13 again, with no symmetry and the program's own tolerances and test for saddles, left 12 within 0.5%, while one grain of the other transformed. On six, VASP's r²SCAN was within 3% of our DFT code's in the work of separation, and in the energy within 4%, or 0.003 J/m² for a twin of 0.02.", "doubts": ["Some of these results are doubtful; see the notes after them."], "geometry": {"relation": "The upper grain is the lower one turned by 180° about the boundary's normal.", "disorientation_deg": 13.2, "lower_grain's_directions": {"x": "[-111]", "y": "[2-35]"}, "r²SCAN_lattice_constants_A": [3.576, 3.576, 3.576], "in_series": ["symmetric tilt about [-111], at 13.2° (the tilt angle, which is 0° on (110))"]}, "boundary_energy_J_m2": {"r²SCAN": 0.668, "PBEsol": 0.694, "RPBE": 0.545}, "work_of_separation_J_m2": {"r²SCAN": 3.11, "PBEsol": 3.28, "RPBE": 2.2}, "agreement": "The methods agree on the sign of the boundary's energy, and span 22% of r²SCAN's value. The methods agree on the sign of the work of separation, and span 35% of r²SCAN's value.", "r²SCAN_form": {"about": "A bond joins atoms within 3.05 Å. An atom is disturbed if its nearest shells, of twelve or more atoms, lie, as a root mean square, over a tenth of the shortest bond from their places in either grain. A hole's radius is the distance from its middle to the nearest nucleus. Counts are for one boundary.", "excess_volume_A3_per_A2": 0.17, "repeat_in_coincidence_cells": 1, "repeat's_area_A2": 68.3, "the_boundary's_plane_is": "no mirror or glide plane", "disturbed_atoms_per_nm2": 29.3, "net_bonds_missing_per_nm2": 7.3, "bonds_cut_in_separation_per_nm2": 65.9, "shortest_distances_A": {"bicrystal": {"Cu–Cu": 2.29}, "bulk": {"Cu–Cu": 2.53}}, "roomiest_hole's_radius_A": {"bicrystal": 1.93, "bulk": 1.79}}, "r²SCAN_sites": {"about": "The 12 most disturbed of the boundary's unlike sites, and then the bulk's.", "columns": ["element", "height_over_the_boundary_A", "in_each_repeat", "bonds", "shortest_bond_A", "mean_bond_A", "voronoi_volume_A3", "bader_charge_e"], "rows": [["Cu", -0.3, 1, 11, 2.29, 2.52, 11.5, -0.04], ["Cu", -0.35, 1, 11, 2.45, 2.61, 13.3, 0.05], ["Cu", 0.88, 1, 12, 2.37, 2.53, 11.3, -0.02], ["Cu", 1.99, 1, 10, 2.29, 2.48, 11.7, -0.03], ["Cu", -1.49, 1, 12, 2.37, 2.53, 11.3, -0.02], ["Cu", -0.31, 1, 11, 2.43, 2.49, 11.4, -0.02], ["Cu", -2.59, 1, 10, 2.29, 2.48, 11.7, -0.02], ["Cu", 1.05, 1, 12, 2.42, 2.59, 12.2, 0.02], ["Cu", 2.48, 1, 13, 2.45, 2.67, 12.8, 0.04], ["Cu", -0.35, 1, 11, 2.4, 2.56, 12.3, 0.0], ["Cu", -1.73, 1, 12, 2.42, 2.59, 12.2, 0.02], ["Cu", -3.16, 1, 13, 2.45, 2.66, 12.6, 0.04], ["Cu", "bulk", null, 12, 2.53, 2.53, 11.4, 0.0]]}, "r²SCAN_other_forms": [{"repeat_in_coincidence_cells": 1, "boundary_energy_J_m2": 0.67, "excess_volume_A3_per_A2": 0.18}, {"repeat_in_coincidence_cells": 1, "boundary_energy_J_m2": 0.67, "excess_volume_A3_per_A2": 0.18}], "r²SCAN_structure": {"about": "The relaxed bicrystal, in Cartesian Å. One boundary lies at z = 12.90, and the other at about 0.", "cell": [[6.193, 0.0, 0.0], [0.0, 11.021, 0.0], [0.0, 0.0, 25.793]], "atoms": ["Cu 1.31 6.29 0.88", "Cu 5.37 7.78 0.92", "Cu 3.25 9.25 0.94", "Cu 1.13 10.68 0.96", "Cu 5.20 1.10 0.99", "Cu 3.06 2.54 1.02", "Cu 0.88 3.92 1.05", "Cu 5.32 5.53 1.99", "Cu 3.30 7.02 2.12", "Cu 1.20 8.47 2.18", "Cu 5.27 9.91 2.23", "Cu 3.15 0.34 2.27", "Cu 1.02 1.76 2.32", "Cu 5.07 3.16 2.44", "Cu 2.99 4.62 2.48", "Cu 1.18 6.20 3.25", "Cu 5.32 7.66 3.40", "Cu 3.22 9.12 3.47", "Cu 1.10 10.55 3.53", "Cu 5.17 0.96 3.60", "Cu 3.04 2.40 3.68", "Cu 0.93 3.83 3.78", "Cu 5.18 5.32 4.30", "Cu 3.22 6.83 4.57", "Cu 1.15 8.29 4.68", "Cu 5.24 9.72 4.77", "Cu 3.12 0.15 4.84", "Cu 0.99 1.58 4.92", "Cu 5.08 2.99 5.05", "Cu 3.01 4.45 5.17", "Cu 1.09 5.98 5.62", "Cu 5.26 7.43 5.89", "Cu 3.18 8.89 6.00", "Cu 1.07 10.33 6.08", "Cu 5.13 0.73 6.17", "Cu 3.01 2.18 6.26", "Cu 0.93 3.63 6.37", "Cu 5.11 5.09 6.66", "Cu 3.18 6.60 7.08", "Cu 1.12 8.07 7.20", "Cu 5.21 9.48 7.33", "Cu 3.08 10.92 7.41", "Cu 0.96 1.34 7.48", "Cu 5.05 2.77 7.58", "Cu 2.99 4.24 7.70", "Cu 1.03 5.74 8.00", "Cu 5.26 7.22 8.46", "Cu 3.16 8.65 8.57", "Cu 1.03 10.10 8.65", "Cu 5.10 0.50 8.73", "Cu 2.98 1.94 8.79", "Cu 0.89 3.40 8.87", "Cu 5.03 4.86 9.04", "Cu 3.20 6.42 9.73", "Cu 1.12 7.88 9.80", "Cu 5.17 9.28 9.92", "Cu 3.05 10.71 9.98", "Cu 0.92 1.14 10.03", "Cu 5.00 2.58 10.08", "Cu 2.91 4.03 10.15", "Cu 0.91 5.52 10.31", "Cu 5.30 7.11 11.17", "Cu 3.14 8.49 11.21", "Cu 1.00 9.94 11.25", "Cu 5.07 0.35 11.29", "Cu 2.95 1.79 11.32", "Cu 0.83 3.25 11.35", "Cu 4.90 4.73 11.40", "Cu 1.13 7.82 12.55", "Cu 3.24 6.37 12.55", "Cu 5.15 9.20 12.56", "Cu 3.03 10.61 12.57", "Cu 0.90 1.05 12.58", "Cu 4.97 2.50 12.58", "Cu 2.84 3.96 12.59", "Cu 0.78 5.45 12.60", "Cu 4.88 4.73 13.78", "Cu 0.82 3.24 13.82", "Cu 2.94 1.77 13.84", "Cu 5.07 0.34 13.86", "Cu 1.00 9.92 13.89", "Cu 3.14 8.48 13.92", "Cu 5.31 7.10 13.95", "Cu 0.88 5.49 14.89", "Cu 2.89 4.00 15.02", "Cu 4.99 2.55 15.08", "Cu 0.92 1.11 15.12", "Cu 3.04 10.68 15.16", "Cu 5.17 9.26 15.22", "Cu 1.12 7.86 15.33", "Cu 3.21 6.40 15.38", "Cu 5.01 4.82 16.15", "Cu 0.88 3.37 16.30", "Cu 2.97 1.90 16.36", "Cu 5.09 0.47 16.42", "Cu 1.03 10.06 16.50", "Cu 3.15 8.62 16.57", "Cu 5.26 7.19 16.67", "Cu 1.02 5.70 17.19", "Cu 2.98 4.19 17.46", "Cu 5.04 2.73 17.58", "Cu 0.95 1.30 17.67", "Cu 3.08 10.88 17.74", "Cu 5.20 9.44 17.82", "Cu 1.12 8.03 17.95", "Cu 3.18 6.57 18.07", "Cu 5.10 5.05 18.52", "Cu 0.93 3.59 18.79", "Cu 3.01 2.13 18.90", "Cu 5.13 0.69 18.98", "Cu 1.06 10.29 19.07", "Cu 3.18 8.85 19.15", "Cu 5.26 7.39 19.26", "Cu 1.08 5.93 19.56", "Cu 3.01 4.42 19.98", "Cu 5.07 2.96 20.10", "Cu 0.99 1.54 20.22", "Cu 3.11 0.10 20.30", "Cu 5.23 9.68 20.38", "Cu 1.15 8.25 20.48", "Cu 3.21 6.79 20.60", "Cu 5.16 5.28 20.89", "Cu 0.94 3.80 21.36", "Cu 3.04 2.37 21.46", "Cu 5.16 0.92 21.55", "Cu 1.09 10.52 21.62", "Cu 3.21 9.08 21.69", "Cu 5.30 7.62 21.76", "Cu 1.16 6.16 21.93", "Cu 2.99 4.60 22.63", "Cu 5.08 3.14 22.70", "Cu 1.02 1.74 22.81", "Cu 3.15 0.31 22.88", "Cu 5.27 9.88 22.92", "Cu 1.19 8.44 22.98", "Cu 3.28 6.99 23.05", "Cu 5.29 5.50 23.21", "Cu 0.89 3.91 24.06", "Cu 3.05 2.53 24.10", "Cu 5.19 1.08 24.14", "Cu 1.12 10.67 24.19", "Cu 3.25 9.23 24.21", "Cu 5.37 7.77 24.24", "Cu 1.29 6.29 24.30", "Cu 5.06 3.20 25.45", "Cu 2.96 4.65 25.45", "Cu 1.04 1.83 25.46", "Cu 3.17 0.41 25.47", "Cu 5.29 9.97 25.47", "Cu 1.22 8.52 25.48", "Cu 3.35 7.06 25.48", "Cu 5.41 5.57 25.50"]}, "notes_on_the_results": {"doubts": ["Few or none of the search's random starts led straight to this form, so a lower one may well exist.", "A lower candidate was set aside, since its grains had distorted to their middles or its relaxation hadn't ended.", "With all its atoms free, the cleaved cell's thin grains or its second boundary changed, and r²SCAN's work of separation was 2.40 J/m². So the half of it around that boundary was held, which can leave the work a few per cent high.", "On the final mesh the cleaved cell has a force of 0.4 eV/Å left, counting its held atoms.", "The grains are distorted even in their middles (an atom's neighbours lie up to 0.23 Å from their places), so the two boundaries interact. ", "Its other forms may differ from it only in their grains' thickness."]}, "run_times": ["search for the boundary's low forms, on the learned potential NEP89 (in LAMMPS) and the learned potential PET-MAD, 4 runs: 1,444 to 1,883 s each on 16 vCPUs (AMD EPYC, Intel Xeon).", "r²SCAN relaxation of the bulk, in our DFT code (1 atoms): 13 s on 16 vCPUs (AMD EPYC).", "r²SCAN relaxation of one form of the boundary, with single points of it and of the perfect crystal, in our DFT code, 4 runs (138 to 152 atoms): 260 to 336 s each on 32 vCPUs (AMD EPYC).", "r²SCAN single points of the bicrystal and the perfect crystal, in our DFT code, 3 runs (138 to 152 atoms): 1,153 to 2,328 s each on 32 vCPUs (Intel Xeon).", "search for the weakest cut, on the learned potential PET-MAD, 2 runs (152 atoms): 208 to 233 s each on 16 vCPUs (AMD EPYC).", "r²SCAN relaxation and single point of the cleaved cell, in our DFT code, 4 runs (152 atoms): 932 to 1,505 s each on 32 vCPUs (AMD EPYC, Intel Xeon).", "PBEsol relaxation of the bulk, in our DFT code (1 atoms): 12 s on 16 vCPUs (AMD EPYC).", "PBEsol single points of the bicrystal and the perfect crystal, in our DFT code (152 atoms): 526 s on 32 vCPUs (AMD EPYC).", "PBEsol single point of the cleaved cell, in our DFT code (152 atoms): 652 s on 32 vCPUs (AMD EPYC).", "RPBE relaxation of the bulk, in our DFT code (1 atoms): 13 s on 16 vCPUs (AMD EPYC).", "RPBE single points of the bicrystal and the perfect crystal, in our DFT code (152 atoms): 470 s on 32 vCPUs (AMD EPYC).", "RPBE single point of the cleaved cell, in our DFT code (152 atoms): 647 s on 32 vCPUs (Intel Xeon)."]}